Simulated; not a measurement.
{"formula": "CdSiP2", "space_group": "I-42d", "property": "the elastic constants, and the bulk, shear and Young's moduli, in a hybrid", "method": {"name": "small strains in a hybrid, starting from the crystal as relaxed in PBE0", "program": "dft", "run_in": "PBE0", "as_run": ["The DFT code strained the relaxed crystal in PBE0. Its stresses are corrected for a coarse k-mesh by runs of r²SCAN."], "in_general": "The crystal is strained slightly along each independent direction, in the hybrid that relaxed it and its own magnetic order. Each cell's atoms are relaxed on a coarse k-mesh, and r²SCAN's change of stress on a fine one corrects for that, except in a magnetic or correlated insulator, or where a strain nearly closes r²SCAN's gap. The moduli are Hill's means at 0 K. The DFT code relaxes the crystal and each strained cell's atoms, and gives the stresses. Our own scripts combine them and fit the constants."}, "notes": ["The DFT code strained the relaxed crystal in PBE0. Its stresses are corrected for a coarse k-mesh by runs of r²SCAN."], "structure": {"cell": {"a": 5.69, "c": 10.485}, "sites": [["Cd", "4a", 0, 0, 0], ["Si", "4b", 0, 0, 0.5], ["P", "8d", 0.2966, 0.25, 0.125]], "relaxed_in": "PBE0", "starting_structure": "a calculated one from the Open Quantum Materials Database"}, "values": {"bulk_modulus_in_GPa": 84, "shear_modulus_in_GPa": 44, "Young's_modulus_in_GPa": 112}, "notes_on_the_results": {"notes": ["Elastic constants in GPa (atoms relaxed under strains of about 1%, x along a and y in the plane of a and b): C₁₁ = 130, C₁₂ = 59.6, C₁₃ = 67.1, C₃₃ = 113, C₄₄ = 59.0, C₆₆ = 55.6.", "A polycrystal, by Hill's mean: bulk modulus 84.4 GPa, shear modulus 43.9 GPa, Young's modulus 112 GPa, Poisson's ratio 0.28.", "Held at the hybrid's lattice and not its own, and with its atoms relaxed, r²SCAN gives a bulk modulus of 83.6 GPa and a shear modulus of 42.6 GPa."]}, "run_times": {"this_calculation": ["r²SCAN relaxation in a fixed cell for the elastic constants, 3 runs (8 atoms, 5×5×5 k-mesh): from 14 s (3 steps) to 21 s (4 steps) on 4 vCPUs (Intel Xeon), summing to 55 s.", "r²SCAN relaxation in a fixed cell for the elastic constants, 2 runs (8 atoms, 5×5×5 k-mesh, 5 steps): 7 to 8 s each on 16 vCPUs (AMD EPYC).", "PBE0 relaxation in a fixed cell for the elastic constants, 4 runs (8 atoms, 32 k-points, 3 steps): 10 to 14 s each on 16 vCPUs (AMD EPYC), summing to 45 s.", "r²SCAN single point for the elastic constants, 8 runs (8 atoms): from 5 s (32 k-points) to 11 s (5×5×5 k-mesh) on 4 vCPUs (Intel Xeon), summing to 60 s.", "Together these used 24 vCPU-minutes."]}}